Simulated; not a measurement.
{"step": "Al(CH3)Cl* → Al(CH3)* + Cl*", "face": "θ-CuAl₂(001)", "about": "Part of a network of reactions for the thermal atomic layer deposition of CuAl2 on itself. The slab was cut from the crystal at rev-vdW-DF2's lattice (a = 6.044, c = 4.870 Å), and is 7.1 Å thick, with its lowest 55% of atoms held and Al outermost. In rev-vdW-DF2 it had the lowest surface energy of 29 endings of 9 low-index faces that aren't polar, each in its smallest cell, at chemical potentials midway between those of the film's equilibria with its two neighbouring solids. In rev-vdW-DF2's tests of this slab with Cl, CO and an adatom, a finer k-mesh than the energies' moved an energy of adsorption by up to 0.07 eV (5.8%), a wider cell (where the site was the same) by 0.02 eV (1.8%), and more held layers by 0.10 eV (8.0%), where the percentages are of those energies' mean size. The film is taken to be this form of the crystal, though it may grow in another, or be amorphous.", "method": "Plane-wave PAW DFT in our DFT code. rev-vdW-DF2 made the structures and vibrations, from starts that learned potentials proposed, and r²SCAN+rVV10, optB88-vdW and RPBE are single points on those structures. optB88-vdW is close kin to rev-vdW-DF2, so their agreement shows little, and RPBE has no dispersion, so it binds large fragments too weakly. A star marks what is adsorbed. Each fragment is alone in its cell on a clean face, where a film that grows is crowded and rough. Energies are electronic, with no zero-point energy unless they say so. The slab is Al64Cu24, with its lowest 48 atoms held, in a cell of 1.46 nm² by 25 Å, with a dipole correction. Its k-mesh is 3×3 for structures and 3×3 for energies, which are extrapolated from a Gaussian smearing of 0.2 eV. Each energy had a search for lower electronic states. rev-vdW-DF2's also tested for a magnet, and the other methods have spin only where it found one. Wavenumbers are with the slab held still, so by the reduced mass the stretch of a bond to one of its atoms is too low, by up to about half where that atom is much the lighter. Reactants and products are each at their lowest found, and apart, from runs that aren't among those timed here. Atoms count as bonded within 1.22 times the sum of their covalent radii plus 0.1 Å, and hollows of different stacking aren't told apart.", "search": "The learned potential PET-MAD began 18 scans and 40 guesses with the bonds half made, and refined the lowest, which it also tried at 24 other places. Another learned potential climbed from 32 copies of the lowest tops. DFT tried 4 of the lowest paths, and a lower one may exist. Moves between sites and conformers are taken to be faster than the step. One calculator jumped between all these structures, which is the likely cause of any warning on its trajectory's energy.", "known_errors": ["Against 15 barriers of small molecules on Ru, Rh, Ir and NiAl, derived from measurements (three are those of functionals that match molecular beams, one of them RPBE), the mean absolute error was 0.41 eV (46% of the mean size) in rev-vdW-DF2, 0.50 (55%) in r²SCAN+rVV10, 0.35 (39%) in optB88-vdW and 0.16 (18%) in RPBE. On average rev-vdW-DF2 put the 7 from the gas 0.56 eV (77%) too low, the 5 splittings on the surface 0.29 eV (31%) too low and the 3 recombinations 0.28 eV (22%) too high. In rev-vdW-DF2, 29 differences between them of over 0.2 eV (0.87 on average) were 58% off, and 86% had the right sign. So rev-vdW-DF2 missed our pass mark (0.2 eV and 25%, with differences under 50% off and 85% right in sign). RPBE met it. Trends between faces are barely tested. No measured case had a halogen, a precursor or a large ligand, or was on Mo or a silicide.", "In all 26 whole reactions that were checked against tabulated enthalpies (of metal halides, carbonyls and RuO₄), all four methods put the way from the gaseous precursor to the film too far uphill, by a mean 1.6 to 1.9 eV a molecule (47% to 57% of the mean size). Their spread doesn't show this error, and how it's shared among the steps is unknown.", "A random 162 steps were searched again on PET-MAD alone, about three times as hard and from another seed. In rev-vdW-DF2 its top was over 0.1 eV lower (about 14% of a typical barrier) in 24, and that much higher in 11. Only 10 of the lower ones were converged saddles that lead to the products, and those were at most 0.5 eV lower.", "As a test of the program alone, VASP made r²SCAN+rVV10 single points on the same structures for 1099 steps of smaller fragments without spin. Its barriers differed from our DFT code's by a mean 0.004 eV (0.6% of their mean size), and by at most 0.03."], "outcome": "The top is a saddle that was converged on DFT's forces, with a negative curvature along its mode. DFT relaxations from its two sides gave the structures before and after it. Those could stop at 0.05 eV/Å, so either may be a shelf and no true minimum.", "top_above_the_reactants_eV": {"rev-vdW-DF2": 0.43, "r²SCAN+rVV10": 0.55, "optB88-vdW": 0.45, "RPBE": 0.37, "range": "0.18 eV, 40% of their mean size (0.12 eV without RPBE)"}, "reaction_energy_eV": {"rev-vdW-DF2": 0.26, "r²SCAN+rVV10": 0.23, "optB88-vdW": 0.34, "RPBE": 0.2, "range": "0.14 eV, 54% of their mean size (0.11 eV without RPBE)", "signs": "agree"}, "rates": {"about": "By transition-state theory, at kT/h over the highest in free energy of the top and the two sides, with no tunnelling, diffusion or count of equivalent paths. Where two fragments meet, a constant is per site, and is to be multiplied by both coverages. The adsorbate's atoms vibrate harmonically on a rigid slab, with imaginary modes and those under 50 cm⁻¹ raised to that, which understates the entropy of what is loosely bound.", "°C": [200, 300, 400], "forward": {"rev-vdW-DF2_zero_point_change_to_the_top_eV": -0.02, "rev-vdW-DF2_prefactor_over_the_top_at_300_°C_per_s": "1.1e+13", "log10_rate_constant_per_s": {"rev-vdW-DF2": [8.7, 9.4, 10.0], "r²SCAN+rVV10": [7.4, 8.4, 9.1], "optB88-vdW": [8.4, 9.2, 9.8], "RPBE": [9.3, 9.9, 10.4], "range": [1.9, 1.5, 1.3], "range_without_RPBE": [1.3, 1.0, 0.9]}}, "backward": {"rev-vdW-DF2_zero_point_change_to_the_top_eV": 0.0, "rev-vdW-DF2_prefactor_over_the_top_at_300_°C_per_s": "1.3e+12", "log10_rate_constant_per_s": {"rev-vdW-DF2": [10.3, 10.6, 10.8], "r²SCAN+rVV10": [8.8, 9.4, 9.8], "optB88-vdW": [10.9, 11.1, 11.3], "RPBE": [10.3, 10.6, 10.9], "range": [2.1, 1.7, 1.5], "range_without_RPBE": [2.1, 1.7, 1.5]}}}, "in_rev-vdW-DF2": {"apart": {"Al(CH3)Cl*": "Al to 2 Al; Cl to 1 Al", "Al(CH3)*": "Al to 4 Al and 1 Cu", "Cl*": "Cl to 1 Al"}, "along_the_path": {"before": {"eV_against_the_top_on_the_structures_mesh": -0.12, "parting_Al1–Cl6_Å": 2.4, "bonded": "Al to 2 Al; Cl to 1 Al"}, "top": {"eV_against_the_top_on_the_structures_mesh": 0.0, "parting_Al1–Cl6_Å": 3.12, "bonded": "Al to 3 Al; Cl to 1 Al"}, "after": {"eV_against_the_top_on_the_structures_mesh": -0.07, "parting_Al1–Cl6_Å": 4.2, "bonded": "Al to 3 Al; Cl to 1 Al"}}, "at_the_top": {"bonds_to_the_slab_Å": {"Al1–Al(s)": [2.57, 2.6, 2.97], "Cl6–Al(s)": [2.23]}, "own_bonds_Å": {"Al1–C2": 1.97, "C2–H3": 1.1, "C2–H4": 1.1, "C2–H5": 1.1}, "bader_charge_e": "not given, as its basins were doubtful", "work_function_eV": {"clean": 4.06, "with_it": 4.38}, "largest_move_of_a_slab_atom_Å": 0.54, "wavenumbers_cm-1": "62i 47 67 70 76 99 177 192 254 615 617 631 1157 1391 1396 2936 3018 3019", "structure_Å": "Al1 0.00 0.00 2.11; C2 0.08 0.36 4.04; H3 -0.92 0.40 4.48; H4 0.65 -0.43 4.55; H5 0.59 1.33 4.23; Cl6 -0.48 -3.05 2.53; Al(s) 1.85 0.11 0.28; Al(s) -1.58 -0.65 0.19; Al(s) -0.27 2.11 0.03; Al(s) -0.46 -3.63 0.37"}}, "run_times": ["a search for a fragment's poses with the learned potential PET-MAD (94 atoms): 503 s on 16 vCPUs (AMD EPYC).", "a search for a step's saddles with the learned potential PET-MAD (94 atoms): 520 s on 16 vCPUs (AMD EPYC).", "rev-vdW-DF2 search for a saddle and its ends in our DFT code, with the learned potential PET-MAD choosing the steps, 2 runs (94 atoms): 663 to 1,020 s each on 16 vCPUs (AMD EPYC).", "rev-vdW-DF2 relaxation of a slab in our DFT code (88 atoms): 45 s on 16 vCPUs (AMD EPYC).", "rev-vdW-DF2 single point on a slab in our DFT code, with a search for lower electronic states, 3 runs (88 to 94 atoms): 29 to 243 s each on 16 vCPUs (AMD EPYC).", "r²SCAN+rVV10 single point on a slab in our DFT code, with a search for lower electronic states, 2 runs (88 to 94 atoms): 112 to 211 s each on 16 vCPUs (AMD EPYC).", "optB88-vdW single point on a slab in our DFT code, with a search for lower electronic states, 2 runs (88 to 94 atoms): 32 to 78 s each on 16 vCPUs (AMD EPYC).", "RPBE single point on a slab in our DFT code, with a search for lower electronic states, 2 runs (88 to 94 atoms): 34 to 57 s each on 16 vCPUs (AMD EPYC).", "searches for saddles and their ends with a learned potential, and not DFT (94 atoms): 17 s on one shared H100.", "rev-vdW-DF2 force constants of an adsorbate by finite differences in our DFT code (94 atoms): 1,002 s on 16 vCPUs (AMD EPYC)."]}